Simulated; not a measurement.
{"formula": "C20H14O2S2", "space_group": "C2/c", "property": "Bader charges", "method": {"name": "r²SCAN+rVV10, with Bader's analysis of the density", "program": "our DFT code", "known_error": "In our tests on over 100 crystals, our DFT code's and VASP's mean charges of an element differed by 0.01 e in the median, and by about 0.3 e at most, in perchlorates, where our DFT code's match a calculation with all the electrons."}, "notes": ["Sites are numbered by element in the order of the structure's list, and are given only where an element's atoms differ by 0.05 e or more.", "A Bader charge is not an oxidation state: in a salt it's usually smaller, and in an alloy it also counts how the atoms share the space.", "Our own script averages the atoms' charges, and gives any maximum of the density on a bond between two like atoms of a non-metal or metalloid to those atoms.", "The remaining notes are on the crystal's structure and ground state.", "In a crystal of molecules, the gap in r²SCAN+rVV10 was typically 35 to 45% narrower than by G₀W₀ in our tests."], "structure": {"cell": {"a": 16.49, "b": 12.937, "c": 7.539, "beta": 104.78}, "sites": [["C", "4e", 0, 0.0845, 0.25], ["C", "4e", 0, 0.1935, 0.25], ["C", "8f", 0.0386, 0.1085, 0.8083], ["C", "8f", 0.0446, 0.4348, 0.2499], ["C", "8f", 0.0757, 0.2444, 0.3505], ["C", "8f", 0.0798, 0.4726, 0.7067], ["C", "8f", 0.0917, 0.2002, 0.8816], ["C", "8f", 0.0987, 0.3494, 0.3006], ["C", "8f", 0.1642, 0.4631, 0.7153], ["C", "8f", 0.1843, 0.3603, 0.3096], ["C", "8f", 0.2171, 0.4525, 0.2674], ["H", "8f", 0.0388, 0.4072, 0.6612], ["H", "8f", 0.0536, 0.265, 0.9058], ["H", "8f", 0.127, 0.2247, 0.7841], ["H", "8f", 0.1368, 0.1825, 1.0117], ["H", "8f", 0.1884, 0.3904, 0.6784], ["H", "8f", 0.2251, 0.2947, 0.3535], ["H", "8f", 0.2165, 0.0417, 0.7249], ["O", "8f", 0.1297, 0.1938, 0.4625], ["S", "8f", 0.0811, 0.012, 0.3787]], "relaxed_in": "r²SCAN+rVV10", "starting_structure": "a measured one from the Crystallography Open Database"}, "values": {"mean_charges_e": {"C": 0.04, "H": 0.06, "O": -1.18, "S": 0.43}, "charges_of_unlike_sites_e": {"C1": -0.42, "C2": 0.0, "C3": -0.18, "C4": -0.01, "C5": 0.93, "C6": -0.03, "C7": -0.01, "C8": -0.05, "C9": -0.03, "C10": -0.03, "C11": -0.02, "H1": 0.04, "H2": 0.04, "H3": 0.07, "H4": 0.04, "H5": 0.06, "H6": 0.1, "H7": 0.06}, "mean_basin_volumes_Å3": {"C": 10.3, "H": 6.6, "O": 16.4, "S": 21.8}}, "ground_state": {"method": "r²SCAN+rVV10", "program": "our DFT code", "energy_above_hull_meV_per_atom": 196, "magnetic_order": "none"}, "notes_on_the_results": {"notes": ["The basins leave out 4% of the cell, where the density is under 0.001 electrons per bohr³."]}, "run_times": {"this_property": ["Our DFT code, r²SCAN+rVV10 single point with Bader charges (76 atoms, 60 k-points): 53 s on 16 vCPUs (Intel Xeon)."]}}